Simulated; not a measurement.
{"formula": "La3Te4", "space_group": "I-43d", "property": "sound speeds, the Debye temperature, and rough estimates of the thermal conductivity", "method": {"name": "Christoffel's equation for sound, starting from the crystal as relaxed in revTPSS", "program": "VASP 6.6.1", "run_in": "revTPSS", "by_quantity": ["Debye temperature, longitudinal speed of sound, transverse speed of sound: revTPSS, from the elastic constants"], "in_general": "The elastic constants, from strained cells in the ground state's own method, give the speeds and the Debye temperature. Cahill's model gives the conductivity of a glass, and Slack's formula a rough one for the crystal, with no scattering calculated and the anharmonicity guessed from Poisson's ratio. In our test on 51 measured crystals, with r²SCAN's elastic constants, Slack's was typically off by a factor of 2.6, either way. The ground state's own program gives the stresses. Our own scripts fit the elastic constants to them, and apply the published formulas."}, "structure": {"cell": {"a": 9.616}, "sites": [["La", "12a", 0.375, 0, 0.25], ["Te", "16c", 0.0769, 0.0769, 0.0769]], "relaxed_in": "revTPSS", "starting_structure": "a measured one from the Crystallography Open Database"}, "values": {"longitudinal_sound_speed_of_a_polycrystal_in_km/s": 3.65, "shear_sound_speed_of_a_polycrystal_in_km/s": 2.01, "Debye_mean_of_the_sound_speeds_in_km/s": 2.23, "highest_sound_speed_in_any_direction_in_km/s": 3.81, "lowest_sound_speed_in_any_direction_in_km/s": 1.88, "acoustic_impedance_of_a_polycrystal_in_MRayl": 25.3, "Debye_temperature_from_the_elastic_constants_in_K": 210, "least_lattice_thermal_conductivity_at_300_K_by_Cahill's_model_in_W/(m_K)": 0.41, "lattice_thermal_conductivity_at_300_K_by_Slack's_formula_in_W/(m_K)": null}, "notes_on_the_results": {"notes": ["Sound, from the elastic constants by VASP's revTPSS: in a polycrystal 3.65 km/s lengthwise and 2.01 in shear, from a bulk modulus of 55.3 GPa, a shear modulus of 27.9 GPa and a density of 6.93 g/cm³. Its acoustic impedance is 25.3 MRayl.", "The three waves' speeds in km/s are 3.81, 1.88 and 1.88 along a. Over all directions they range from 1.88 to 3.81.", "Debye temperature: 210 K, from a mean speed of 2.23 km/s, which is over the single crystal's directions and weights the slowest waves most.", "Cahill's model gives 0.41 W/(m K) at 300 K for the conductivity that its lattice would have as a glass, which is roughly the least that it could have.", "In revTPSS it is a metal, whose electrons carry and scatter heat, so Slack's estimate is left out."]}, "run_times": {"this_calculation": ["The learned potential PET-OMat, finite-difference Hessian to precondition DFT's relaxation, 2 runs (14 atoms): 14 s each on 4 vCPUs (AMD EPYC).", "VASP, revTPSS relaxation in a fixed cell for the elastic constants, 2 runs (14 atoms, 7×7×7 k-mesh): 19 min (4 steps) and 19 min (5 steps) on 32 vCPUs (AMD EPYC).", "Together these used 20 vCPU-hours."]}}